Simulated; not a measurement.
{"formula": "Ag3BiO3", "space_group": "I4_1", "property": "point defect", "of": {"defect": "Sr on Ag's site", "site": ["Ag", "8b", 0.0263, 0.5886, 0.1168]}, "method": {"name": "r²SCAN supercell at one k-point, searched from several starting structures in PBEsol, corrected for its size, and set against HSE06's band edges", "program": "VASP 6.6.1, with our DFT code for the band edges and the permittivity, and pydefect 0.10.1 for the correction"}, "notes": ["This Sr has its usual valence at a charge of +1, so at −1 the last electrons may be trapped on the host's atoms beside it. Only the nearest neighbours are listed, so longer bonds may be left out. In such a compound of Bi, HSE06's gap may be too wide as well as too narrow, and the levels' depths err with it. The edges' error also passes into the formation energies of charged states, and of those with a shallow or localised carrier.", "The remaining notes are on the crystal's structure and ground state.", "r²SCAN puts Cu's and Ag's filled d levels too high, so such a compound's gap is typically 0.8 to 1.5 eV too narrow, and can close."], "caution": "Some of these results are doubtful; see the notes after them.", "structure": {"cell": {"a": 14.276, "c": 8.783}, "sites": [["Ag", "8b", 0.0001, 0.2295, 0], ["Ag", "8b", 0.0263, 0.5886, 0.1168], ["Ag", "8b", 0.054, 0.4095, 0.7849], ["Ag", "8b", 0.0595, 0.9169, 0.2253], ["Ag", "8b", 0.1449, 0.1965, 0.7666], ["Ag", "8b", 0.1492, 0.7158, 0.2464], ["Bi", "8b", 0.0986, 0.7783, 0.6299], ["Bi", "8b", 0.0994, 0.2716, 0.3777], ["O", "8b", 0.0376, 0.9075, 0.6637], ["O", "8b", 0.0354, 0.3994, 0.3377], ["O", "8b", 0.0443, 0.2822, 0.6525], ["O", "8b", 0.0429, 0.7945, 0.3617], ["O", "8b", 0.1254, 0.245, 0.1317], ["O", "8b", 0.1277, 0.7558, 0.8762]], "relaxed_in": "r²SCAN", "starting_structure": "a measured one from the Crystallography Open Database"}, "values": {"host_band_gap_eV": 2.62, "stable_charges": [1, -1], "further_charges_may_be_stable": true, "transition_levels": [{"charges": "+1/-1", "above_valence_band_eV": 2.06, "below_conduction_band_eV": 0.56}], "formation_energy_with_fermi_level_at_valence_band_top_eV": {"+1": 0.37, "-1": 4.48}, "formation_energy_with_fermi_level_in_mid_gap_eV": 1.68, "growth_for_these_energies": {"chemical_potentials_from_elements_at_0_K_eV": {"Sr": -6.09, "Ag": 0.0}, "in_equilibrium_with": ["solid Bi₂O₃ from the Materials Project", "solid Ag₅BiO₄ from the Materials Project", "solid Ag₃O from the Materials Project", "solid Sr₂Bi₂O₇ (structure by analogy)"]}}, "ground_state": {"method": "r²SCAN", "program": "our DFT code", "energy_above_hull_meV_per_atom": 3, "magnetic_order": "none"}, "notes_on_the_results": {"notes": ["Charges from +1 to −1 were calculated, in a supercell of 112 atoms whose images lie 11.0 Å apart. There, at one mean-value k-point, away from Γ, VASP relaxed 14 defect structures with PBEsol, and then, with r²SCAN, the best at each charge that the defect held. A relaxation stops, often at its first step in the second functional, once it is predicted to gain under 4 meV more in the first or 8 meV in the second, and that gain is counted. One that runs out of steps may have up to 50 meV left. The size correction (after Kumagai and Oba) uses a static permittivity of 15.0 to 17.0 by axis. Of three sites it is on the one that is lowest at a charge of +1, by 0.24 and 0.66 eV in PBEsol. Its other charges were started only there, and on another site its levels may differ. Of the six sites that Ag has, only three were calculated.", "Aligned by the mean electrostatic potential, HSE06's valence-band top lies 0.59 eV below r²SCAN's, and its conduction-band bottom 0.18 eV above r²SCAN's, whose gap is 1.85 eV with the supercell's settings. These values leave out spin–orbit coupling, which narrows the ground state's gap by 0.08 eV. Unless it is said below, a deep level stays put while those edges move, so its depth changes by that edge's shift.", "The level (+1/−1) is where those two charges cross, but the charge 0 may be stable between them, since the search for a trapped electron found only one that has at most a quarter of its orbital on any one atom, and whose depth this method can't give. The charge of −1 may not be stable at all, since the state at a charge of 0 may lie lower.", "At a charge of +1, it has 5 O at 2.41 to 2.66 Å, where Ag had 2 O at 2.14 Å, and lies 0.7 Å off the site, and 2 Ag atoms have moved 1.1 to 1.3 Å away from the defect's site. At a charge of −1, it has 6 O at 2.46 to 2.70 Å, where Ag had 2 O at 2.14 Å, and lies 0.7 Å off the site, and 2 Ag atoms have moved 1.3 to 1.5 Å away from the defect's site.", "By these energies the crystal can't form from O₂ at 1000 K and 1 bar (−1.10 eV for O), so, of the growths that its competing phases allow, the one that needs the least of that gas is taken, whether or not it is the best. These energies put the crystal 3 meV per atom above its competing phases of other formulas, which is within the functional's error, so it is taken as level with them, which narrows the chemical potentials' range or fixes them.", "These further numbers aren't settled. A state at a charge of 0 isn't counted, since a carrier might trap itself more deeply. If it is counted, then by r²SCAN's own states, at +1, 0 and −1, the metastable (+1/0) lies 0.53 eV below the conduction-band bottom. At a charge of 0 the search for a trapped electron found one that is bound by 0.62 eV, but only 14% of it lies on its leading atom. The distortion that traps the electron costs 0.57 eV, so that its light would peak at 1.43 eV.", "The supercell's shape and volume were held, and the strain around this Sr reaches its images, so the formation energies may be too high or too low."], "on_the_method": {"known_error": "Twenty donors' levels were 0.15 eV from measured ones on average, but the seven deeper than 0.1 eV were 0.4 off and the worst 1.4; formation energies were 0.5 eV off for Schottky and Frenkel pairs, nearly all in halides, and a like calculation of neutral oxygen vacancies was 0.8 eV off."}}, "run_times": {"this_property": ["Our DFT code, HSE06 single point with band energies (56 atoms, 2×2×2 k-mesh, bands at 2 k-points): 8.8 min on 32 vCPUs (Intel Xeon).", "Our DFT code, r²SCAN single point with band energies (56 atoms, 24 k-points, bands at 4 k-points): 39 s on 16 vCPUs (Intel Xeon).", "Our DFT code, r²SCAN DFPT Γ-point phonons, permittivity and Born charges with their ground state (56 atoms, 3×3×3 k-mesh, further k-points of its own for the field's response): 21 min on 16 vCPUs (Intel Xeon).", "pydefect, finite-size charge corrections, 17 runs: 2 to 6 s each on 4 vCPUs (AMD EPYC), summing to 43 s.", "Its runs, timed or not, include those on the perfect crystal, and any on an element, but not those behind its hull of competing phases."]}}